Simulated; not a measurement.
{"formula": "Ba3Ce2(CO3)5F2", "space_group": "C2/m", "property": "electric field gradients and quadrupole couplings", "method": {"name": "r²SCAN+U (U = 1 eV on Ce)", "program": "dft", "known_error": "In our tests on 74 crystals, none a known magnet or with a U, 83 quadrupole couplings lay typically 10% from the measured ones, but small ones can be far off, and in four salts with nearly degenerate d orbitals Fe's Mössbauer splittings were mostly 1.6 to 3 times too large."}, "notes": ["The gradients are for atoms at rest. Vzz is the tensor's principal value of largest size. A coupling is the size of eQVzz/h, for the isotope's tabulated quadrupole moment Q (Stone, IAEA, INDC(NDS)-0833, 2021). A site's number counts its element's sites in the structure's order.", "Spin–orbit coupling is left out, which can move the gradients at and beside Ce. In our tests it moved some heavy elements' by next to nothing, and Bi's in Bi₂Se₃ by over half.", "The gradients are those of the magnetic state, whose order, uneven filling of the orbitals or slight distortion can give a site a gradient or an asymmetry that the structure's symmetry forbids. Where it makes a site's atoms differ, the largest is given. An NQR line leaves out the hyperfine field of that order, which would split it.", "The remaining notes are on the crystal's structure and ground state.", "In our tests on UO₂, CeO₂ and CeF₃, the gap in r²SCAN+U was about 1 to 3 eV too narrow (against the measured gaps in Chen and Kaltsoyannis, J. Phys. Chem. C 126, 11426, 2022; Lukens et al., Chemical Science, 2023; and Itoh et al., Journal of Luminescence, 2009).", "r²SCAN+U can choose the wrong magnetic order, or give one to a crystal that really has none."], "caution": "Some of these results are doubtful; see the notes after them.", "structure": {"cell": {"a": 21.415, "b": 5.088, "c": 13.222, "beta": 94.74}, "sites": [["Ba", "2a", 0, 0, 0], ["Ba", "2d", 0, 0.5, 0.5], ["Ba", "4i", 0.1858, 0, 0.5952], ["Ba", "4i", 0.3076, 0, 0.8992], ["Ce", "4i", 0.1004, 0, 0.3148], ["Ce", "4i", 0.395, 0, 0.2116], ["C", "4i", 0.0411, 0, 0.7006], ["C", "4i", 0.15, 0, 0.9601], ["C", "4i", 0.2543, 0, 0.2243], ["C", "4i", 0.3392, 0, 0.598], ["C", "4i", 0.4516, 0, 0.8535], ["O", "4i", 0.0992, 0, 0.7344], ["O", "4i", 0.1943, 0, 0.2196], ["O", "4i", 0.2055, 0, 0.0032], ["O", "4i", 0.3976, 0, 0.6319], ["O", "4i", 0.4904, 0, 0.1139], ["O", "8j", 0.0121, 0.2188, 0.6869], ["O", "8j", 0.0781, 0.2809, 0.1593], ["O", "8j", 0.1208, 0.2186, 0.9413], ["O", "8j", 0.1893, 0.2799, 0.4158], ["O", "8j", 0.2149, 0.2829, 0.7757], ["F", "4i", 0.0727, 0, 0.4846], ["F", "4i", 0.3754, 0, 0.3876]], "relaxed_in": "r²SCAN+U (U = 1 eV on Ce)", "starting_structure": "a calculated one from the Materials Project"}, "values": {"sites": {"Ba1": {"Vzz_1e21_V_per_m2": 6.39, "asymmetry": 0.06, "isotope": "137Ba", "quadrupole_coupling_size_MHz": 36.5, "highest_NQR_line_MHz": 18.3}, "Ba2": {"Vzz_1e21_V_per_m2": -6.22, "asymmetry": 0.01, "isotope": "137Ba", "quadrupole_coupling_size_MHz": 35.5, "highest_NQR_line_MHz": 17.8}, "Ba3": {"Vzz_1e21_V_per_m2": -7.29, "asymmetry": 0.92, "isotope": "137Ba", "quadrupole_coupling_size_MHz": 41.6, "highest_NQR_line_MHz": 23.5}, "Ba4": {"Vzz_1e21_V_per_m2": 7.38, "asymmetry": 0.69, "isotope": "137Ba", "quadrupole_coupling_size_MHz": 42.1, "highest_NQR_line_MHz": 22.6}, "Ce1": {"Vzz_1e21_V_per_m2": null}, "Ce2": {"Vzz_1e21_V_per_m2": null}, "C1": {"Vzz_1e21_V_per_m2": 3.04, "asymmetry": 0.07}, "C2": {"Vzz_1e21_V_per_m2": 3.08, "asymmetry": 0.11}, "C3": {"Vzz_1e21_V_per_m2": 3.04, "asymmetry": 0.04}, "C4": {"Vzz_1e21_V_per_m2": 3.08, "asymmetry": 0.05}, "C5": {"Vzz_1e21_V_per_m2": 3.14, "asymmetry": 0.04}, "O1": {"Vzz_1e21_V_per_m2": 10.7, "asymmetry": 0.7, "Vzz_axis": "towards a neighbouring C", "isotope": "17O", "quadrupole_coupling_size_MHz": 6.59, "highest_NQR_line_MHz": 1.83}, "O2": {"Vzz_1e21_V_per_m2": 11.8, "asymmetry": 0.83, "Vzz_axis": "along a (towards a neighbouring C)", "isotope": "17O", "quadrupole_coupling_size_MHz": 7.33, "highest_NQR_line_MHz": 1.99}, "O3": {"Vzz_1e21_V_per_m2": -11.8, "asymmetry": 0.93, "Vzz_axis": "along b", "isotope": "17O", "quadrupole_coupling_size_MHz": 7.33, "highest_NQR_line_MHz": 1.96}, "O4": {"Vzz_1e21_V_per_m2": 10.7, "asymmetry": 0.72, "Vzz_axis": "towards a neighbouring C", "isotope": "17O", "quadrupole_coupling_size_MHz": 6.62, "highest_NQR_line_MHz": 1.83}, "O5": {"Vzz_1e21_V_per_m2": -11.6, "asymmetry": 0.96, "Vzz_axis": "along b", "isotope": "17O", "quadrupole_coupling_size_MHz": 7.19, "highest_NQR_line_MHz": 1.91}, "O6": {"Vzz_1e21_V_per_m2": 10.6, "asymmetry": 0.79, "Vzz_axis": "towards a neighbouring C", "isotope": "17O", "quadrupole_coupling_size_MHz": 6.54, "highest_NQR_line_MHz": 1.79}, "O7": {"Vzz_1e21_V_per_m2": 11.7, "asymmetry": 0.99, "isotope": "17O", "quadrupole_coupling_size_MHz": 7.23, "highest_NQR_line_MHz": 1.92}, "O8": {"Vzz_1e21_V_per_m2": 11.7, "asymmetry": 0.96, "Vzz_axis": "towards a neighbouring C", "isotope": "17O", "quadrupole_coupling_size_MHz": 7.24, "highest_NQR_line_MHz": 1.93}, "O9": {"Vzz_1e21_V_per_m2": 10.9, "asymmetry": 0.86, "Vzz_axis": "towards a neighbouring C", "isotope": "17O", "quadrupole_coupling_size_MHz": 6.75, "highest_NQR_line_MHz": 1.83}, "O10": {"Vzz_1e21_V_per_m2": 10.8, "asymmetry": 0.9, "Vzz_axis": "towards a neighbouring C", "isotope": "17O", "quadrupole_coupling_size_MHz": 6.71, "highest_NQR_line_MHz": 1.8}, "F1": {"Vzz_1e21_V_per_m2": 1.13, "asymmetry": 0.36}, "F2": {"Vzz_1e21_V_per_m2": 0.94, "asymmetry": 0.6}}}, "ground_state": {"method": "r²SCAN+U", "program": "dft", "energy_above_hull_meV_per_atom": 1, "magnetic_order": "ferromagnetic", "kind_of_order_is_decided_in_this_method": false}, "notes_on_the_results": {"notes": ["In 10²¹ V/m², Vzz comes out as −6.49 (asymmetry 0.22) at Ce1 and −7.27 (asymmetry 0.45) at Ce2. That isn't given as a value, since the f shell may be partly filled, and this calculation can't be relied on for which of its orbitals are filled.", "By Löwdin's projections, O2's p orbital along the axis of Vzz holds 1.42 electrons, and the two across it 1.72 each on average; O3's p orbital along the axis of Vzz holds 1.80 electrons, and the two across it 1.52 each on average; O8's p orbital along the axis of Vzz holds 1.42 electrons, and the two across it 1.72 each on average. These counts move charge from anions to cations, so they compare only between sites with like neighbours, and to about 0.03 electron. In our tests such counts followed large changes of a gradient, but not always those of about 10%.", "Where the asymmetry is near 1, Vzz's sign and axis say little.", "The remaining notes are on the crystal's structure and ground state.", "The magnetic order is undecided, since the lowest states are too close to rank with confidence.", "The electrons with a U may settle in several states, and this is the lowest that a search found in this cell."]}, "run_times": {"this_property": ["r²SCAN+U single point with electric field gradients (54 atoms, 60 k-points, spin-polarised): 4.1 min on 16 vCPUs (AMD EPYC).", "r²SCAN+U single point (54 atoms, 60 k-points, spin-polarised): 4.5 min on 16 vCPUs (AMD EPYC).", "Together these used 2.3 vCPU-hours."]}}